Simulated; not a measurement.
{"formula": "Nb5Fe", "space_group": "Cmmm", "property": "magnetic ground state among collinear orders", "method": {"name": "r²SCAN", "program": "dft", "known_error": "On metals of V to Ni other than oxides and halides in our tests, it told rightly whether a magnet has a net moment or is an antiferromagnet in 82 of 96, made strong magnets' net moments 14% too large on average, and gave moments to 13 of 22 that have no magnetic order. Its competing phases and elements may have used any of our builds. Put on one zero, their energies agreed within 0.13 meV per atom in nine of ten, but about one magnetic run in fifty ended in another state."}, "notes": ["The moments are spins alone, and a site's is that within a sphere whose radius is about 0.4 of its atom's shortest bond.", "A label such as Nb1 counts that element's sites, in the structure's order.", "r²SCAN puts the magnetic metals Cr, Fe and Co too low in energy beside many of their compounds, so one that has been made can seem unstable, most of all where that element is among its competing phases.", "Plain r²SCAN's moments in the antiferromagnetic metals that we tested were about right where the measured ones are large, but 1 to 2 μB too high where those are about 2 μB or less. Plain r²SCAN also gives moments, small or large, to many metals that have no magnetic order."], "caution": "Some of these results are doubtful; see the notes after them.", "values": {"magnetic_order": "antiferromagnetic", "kind_of_order_is_decided_in_this_method": true, "net_moment_μB_per_formula_unit": 0.0, "site_moments_μB": {"Nb1": [0.35, -0.35], "Nb2": [0.19, -0.19], "Nb3": [0.06, -0.06], "Fe": [2.16, -2.16]}, "list_of_orders": [{"order": "the ground state's order (spins opposed in none of the Fe–Fe pairs at 3.26 Å, none at 4.62 Å and all at 7.11 Å)", "energy_meV_per_magnetic_atom": -25}, {"order": "spins opposed in none of the Fe–Fe pairs at 3.26 Å, all at 4.62 Å and half at 7.11 Å", "energy_meV_per_magnetic_atom": -16.2}, {"order": "parallel spins", "energy_meV_per_magnetic_atom": 0}, {"order": "spins opposed in half of the Fe–Fe pairs at 3.26 Å, all at 4.62 Å and half at 7.11 Å", "energy_meV_per_magnetic_atom": 38}, {"order": "spins opposed in all of the Fe–Fe pairs at 3.26 Å, all at 4.62 Å and half at 7.11 Å", "energy_meV_per_magnetic_atom": 68}]}, "structure": {"cell": {"a": 4.624, "b": 13.457, "c": 3.261}, "sites": [["Nb", "2a", 0, 0, 0], ["Nb", "4i", 0, 0.3396, 0], ["Nb", "4j", 0, 0.1646, 0.5], ["Fe", "2c", 0.5, 0, 0.5]], "relaxed_in": "r²SCAN", "starting_structure": "a calculated one from the Alexandria database"}, "ground_state": {"method": "r²SCAN", "program": "dft", "energy_above_hull_meV_per_atom": 60}, "notes_on_the_results": {"notes": ["By their coarse meshes of k-points, the list's energies can be several meV off.", "Another structure of this formula, one from Alexandria in space group P4/mmm, lies 15 meV per atom below the crystal.", "Spins are parallel out to 6.52 Å, and opposed in all of the Fe–Fe pairs at 7.11 Å and in all at 7.83 Å. The spins form alternating (010) layers, 6.7 Å apart.", "This is the lowest state found from 13 collinear starts. The list's distances and energies, per Fe, are from rougher runs with fewer k-points, on the structure relaxed from parallel spins. With the full k-points, and relaxed only where that promised a gain, this state lies 27 meV per Fe below parallel spins. Relaxing this order promised next to no gain, so its structure is the one to which the parallel start relaxed. The list leaves out further states, from +53 up."]}}